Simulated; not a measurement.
{"formula": "FeRh2Pt", "space_group": "I-4m2", "property": "magnetic moments under pressure", "method": {"name": "r²SCAN, from cells of slightly less and more volume with the shape and atoms relaxed, at 0 K", "program": "dft", "known_error": "In our tests of r²SCAN on three strongly magnetic metals, the net moment's fall with pressure was within 12% of the measured one in two of them, but three times too small in YFe₂, and in 29 crystals whose d ln m/d ln V was 1 or more, another meta-GGA found no magnetic order in half, and typically differed by a factor of two in the rest."}, "notes": ["The values leave out spin–orbit coupling.", "The remaining notes are on the crystal's structure and ground state.", "r²SCAN puts the magnetic metals Cr, Fe and Co too low in energy beside many of their compounds, so one that has been made can seem unstable, most of all where that element is among its competing phases.", "r²SCAN can give a metal moments that are too large, or that the real one lacks, and can choose the wrong order."], "values": {"log_moment_slope_with_log_volume": 1.51, "hydrostatic_bulk_modulus_GPa": 239}, "structure": {"cell": {"a": 3.816, "c": 7.627}, "sites": [["Fe", "2a", 0, 0, 0], ["Rh", "2b", 0, 0, 0.5], ["Rh", "2c", 0, 0.5, 0.25], ["Pt", "2d", 0, 0.5, 0.75]], "relaxed_in": "r²SCAN", "starting_structure": "a calculated one from the Alexandria database"}, "ground_state": {"method": "r²SCAN", "program": "dft", "energy_above_hull_meV_per_atom": 40, "magnetic_order": "ferromagnetic"}, "notes_on_the_results": {"notes": ["With 2% less and more volume (steps of 0.02 in ln V), and the shape and atoms relaxed, in the same magnetic order, the pressure changes by +5.05 and −4.51 GPa, which is a bulk modulus of 239 GPa. Each 1% of volume changes a by 0.32% and c by 0.36%.", "The integral of the spin density's size, which is 1.17 μB per atom, changes by −2.72% when squeezed and by +3.33% when stretched, so d ln m/d ln V is 1.51. The net moment changes by −0.115 and +0.142 μB per formula unit.", "The remaining notes are on the crystal's structure and ground state.", "The crystal lies 40 meV per atom above another structure of this formula, one from OQMD in space group P4/mmm."]}, "run_times": {"this_property": ["r²SCAN relaxation in a fixed cell, 5 runs (4 atoms, 3,888 k-points, spin-polarised, 1 step): 19 to 26 s each on 16 vCPUs (Intel Xeon), summing to 1.8 min."]}}